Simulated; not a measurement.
{"formula": "HfZrTiPd4As4", "space_group": "Pm", "property": "electric field gradients and quadrupole couplings", "method": {"name": "r²SCAN", "program": "dft", "known_error": "In our tests on 74 crystals, 83 quadrupole couplings of various elements lay typically 10% from the measured ones, and within 25% four times in five, though small ones can be far off."}, "notes": ["The gradients are for atoms at rest. Vzz is the tensor's principal value of largest size. A coupling is the size of eQVzz/h, for the isotope's tabulated quadrupole moment Q (Stone, IAEA, INDC(NDS)-0833, 2021). A site's number counts its element's sites in the structure's order.", "Spin–orbit coupling is left out, which can move the gradients at and beside Hf. In our tests it moved some heavy elements' by next to nothing, and Bi's in Bi₂Se₃ by over half."], "caution": "Some of these results are doubtful; see the notes after them.", "values": {"sites": {"Hf": {"Vzz_1e21_V_per_m2": 10.7, "asymmetry": 0.75, "isotope": "177Hf", "quadrupole_coupling_size_MHz": 872, "highest_NQR_line_MHz": 176}, "Zr": {"Vzz_1e21_V_per_m2": -2.93, "asymmetry": 0.24, "isotope": "91Zr", "quadrupole_coupling_size_MHz": 12.5, "highest_NQR_line_MHz": 3.7}, "Ti": {"Vzz_1e21_V_per_m2": -1.63, "asymmetry": 0.31, "isotope": "49Ti", "quadrupole_coupling_size_MHz": 9.73, "highest_NQR_line_MHz": 2.06}, "Pd1": {"Vzz_1e21_V_per_m2": null}, "Pd2": {"Vzz_1e21_V_per_m2": null}, "Pd3": {"Vzz_1e21_V_per_m2": null}, "Pd4": {"Vzz_1e21_V_per_m2": null}, "As1": {"Vzz_1e21_V_per_m2": 10.8, "asymmetry": 0.2, "Vzz_axis": "towards a neighbouring Pd", "isotope": "75As", "quadrupole_coupling_size_MHz": 81.3, "highest_NQR_line_MHz": 40.9}, "As2": {"Vzz_1e21_V_per_m2": 5.09, "asymmetry": 0.28, "Vzz_axis": "towards a neighbouring Pd", "isotope": "75As", "quadrupole_coupling_size_MHz": 38.3, "highest_NQR_line_MHz": 19.4}, "As3": {"Vzz_1e21_V_per_m2": 2.87, "asymmetry": 0.09, "Vzz_axis": "towards a neighbouring Pd", "isotope": "75As", "quadrupole_coupling_size_MHz": 21.6, "highest_NQR_line_MHz": 10.8}, "As4": {"Vzz_1e21_V_per_m2": 13.2, "asymmetry": 0.82, "Vzz_axis": "at 50° to its shortest bond (to Pd)", "isotope": "75As", "quadrupole_coupling_size_MHz": 99.5, "highest_NQR_line_MHz": 55.0}}}, "structure": {"cell": {"a": 6.504, "b": 3.872, "c": 7.668, "beta": 90.74}, "sites": [["Hf", "1a", 0, 0, 0], ["Zr", "1b", 0.0848, 0.5, 0.3807], ["Ti", "1b", 0.5811, 0.5, 0.5091], ["Pd", "1a", 0.3968, 0, 0.253], ["Pd", "1a", 0.9048, 0, 0.6326], ["Pd", "1b", 0.1773, 0.5, 0.7536], ["Pd", "1b", 0.6891, 0.5, 0.1215], ["As", "1a", 0.3235, 0, 0.5755], ["As", "1a", 0.7895, 0, 0.3206], ["As", "1b", 0.2882, 0.5, 0.0647], ["As", "1b", 0.7578, 0.5, 0.8056]], "relaxed_in": "r²SCAN", "starting_structure": "a calculated one from the Open Quantum Materials Database"}, "ground_state": {"method": "r²SCAN", "program": "dft", "energy_above_hull_meV_per_atom": 6, "magnetic_order": "none"}, "notes_on_the_results": {"notes": ["In 10²¹ V/m², Vzz comes out as +1.45 (asymmetry 0.23) at Pd1, +3.65 (asymmetry 0.41) at Pd2, −4.08 (asymmetry 0.24) at Pd3 and −3.38 (asymmetry 0.29) at Pd4. That isn't given as a value, since it's what is left of large parts that cancel, on which our codes have disagreed.", "By Löwdin's projections, As1's p orbital along the axis of Vzz holds 1.20 electrons, and the two across it 1.31 each on average; As2's p orbital along the axis of Vzz holds 1.28 electrons, and the two across it 1.31 each on average; As4's p orbital along the axis of Vzz holds 1.15 electrons, and the two across it 1.29 each on average. These counts move charge from anions to cations, so they compare only between sites with like neighbours, and to about 0.03 electron. In our tests an imbalance of under 0.2 electron followed the gradient poorly.", "At Hf, Zr and Ti, a coarser mesh of k-points may change the gradient by up to a quarter, or by 0.04 × 10²¹ V/m² where it is small.", "Where the asymmetry is near 1, Vzz's sign and axis say little."]}, "run_times": {"this_property": ["r²SCAN single point with electric field gradients, 2 runs (11 atoms): 30 s (448 k-points) and 49 s (924 k-points) on 16 vCPUs (AMD EPYC).", "r²SCAN single point (11 atoms, 448 k-points): 39 s on 16 vCPUs (AMD EPYC).", "Together these used 31 vCPU-minutes."]}}